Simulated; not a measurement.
{"formula": "Na3AlS3", "space_group": "P2_1/c", "property": "band gap under pressure", "method": {"name": "r²SCAN, from cells of slightly less and more volume with the shape and atoms relaxed, at 0 K", "program": "dft", "known_error": "In our tests of r²SCAN on nine mostly stiff crystals without moments, the gap's dE/d ln V was on average 1.0 eV from the measured one and its dE/dP 7 meV per GPa, though a soft crystal's error per GPa can be many times that."}, "notes": ["The remaining notes are on the crystal's structure and ground state.", "The gap in r²SCAN is typically 20 to 30% too narrow, by our tests."], "structure": {"cell": {"a": 7.156, "b": 6.866, "c": 14.49, "beta": 119.14}, "sites": [["Na", "4e", 0.0678, 0.0347, 0.2904], ["Na", "4e", 0.2689, 0.5091, 0.6136], ["Na", "4e", 0.3035, 0.0093, 0.6002], ["Al", "4e", 0.3366, 0.6384, 0.4192], ["S", "4e", 0.0542, 0.7476, 0.9263], ["S", "4e", 0.3438, 0.7362, 0.2752], ["S", "4e", 0.3528, 0.1963, 0.9307]], "relaxed_in": "r²SCAN", "starting_structure": "a calculated one from the Materials Cloud three-dimensional crystals database, as copied in the data set Massive Atomic Diversity"}, "values": {"gap_slope_with_pressure_meV_per_GPa": 147, "gap_slope_with_log_volume_eV": -4.26, "least_direct_gap_slope_with_log_volume_eV": -4.73, "hydrostatic_bulk_modulus_GPa": 28.9}, "ground_state": {"method": "r²SCAN", "program": "dft", "energy_above_hull_meV_per_atom": 0, "band_gap_eV": 3.83, "magnetic_order": "none"}, "notes_on_the_results": {"notes": ["With 2% less and more volume (steps of 0.02 in ln V), and the shape and atoms relaxed, the pressure changes by +0.61 and −0.55 GPa, which is a bulk modulus of 28.9 GPa. Each 1% of volume changes a by 0.34%, b by 0.40% and c by 0.35%, and the angles too.", "The r²SCAN gap changes by +86 meV when squeezed and by −84 meV when stretched, so dE/d ln V is −4.26 eV and dE/dP is 147.4 meV per GPa.", "The least direct gap changes by +96 meV when squeezed and by −93 meV when stretched, so its dE/d ln V is −4.73 eV and its dE/dP is 163.5 meV per GPa."]}, "run_times": {"this_property": ["r²SCAN relaxation in a fixed cell, 7 runs (28 atoms, 64 k-points): from 22 s to 76 s (both of those: 3 steps) on 16 vCPUs, summing to 5.6 min.", "r²SCAN single point with band energies, 3 runs (28 atoms, 18 k-points, bands at 40 k-points): 12 to 27 s each on 16 vCPUs (Intel Xeon), summing to 59 s.", "Together these used 1.8 vCPU-hours."]}}